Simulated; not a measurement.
{"series": "Metals through graphene with a 21.8° tilt boundary of pentagons and heptagons", "what_changes": "the metal", "about": "These values are gathered from the members' own records, and the series may have further members that aren't given here. A pair of members is compared in the methods that have both. The methods disagree on it if two put it in opposite orders, each by more than any stated margin, and it's otherwise too close to tell if one is within that margin. Signs are counted likewise. A percentage is null where the mean size is within the margin. Agreement between methods doesn't show that they're right.", "quantities": [{"quantity": "the barrier for one neutral atom to pass through, from where it lands on the upper face (0 where it falls into the opening; a low one can hide a deep trap, as it leaves out the energy to get away), in eV", "methods_and_checks": ["Plane-wave PAW DFT in our DFT code, on a neutral, free-standing sheet. r²SCAN+rVV10 (in TaS₂ and NbS₂, rev-vdW-DF2) relaxed the minima and paths, which the learned potential PET-MAD-S 1.6 proposed, and the other functionals are single points at its structures. The barriers are unchecked, as we found no measured one for a metal's passage through a known opening. Against related measurements, mostly on supported sheets or bulk crystals, r²SCAN+rVV10 missed two of our marks. Taking a top under the free atom's energy plus 0.3 eV as passable, it gave 4 of 5 reported outcomes (3 of them inferred with DFT's help), but not the only one that was blocked, Au at bilayer silica. For K on graphene it gave a binding 46% (0.46 eV) stronger, and a height just over 7% lower, than those on graphite, against marks of 25% and 7%. It met our marks on 6 bond lengths in graphene's holes (1.2% off on average; 4 are EXAFS fits of N-doped carbon powders) and on adatoms' sites and magnetism (5 of 6 right, but not Co's site). The search can miss a lower path or minimum. A second one, with other random starts and twice the effort, moved 5 of 58 random cases' barriers by over 0.1 eV: one down by 0.4 eV (53%), and four up by 8 to 14%. Another learned potential led DFT to a barrier over 0.1 eV lower in 2 of 27 (by 4 to 5%), and to such a deeper minimum in 1 of 28 (by 7% of its binding). Cells about twice as large moved 10 barriers by 0.05 eV on average (1.5% of their mean, but 45% of the smallest), and their binding energies by up to 7%, though the cases that depend most on the k-mesh weren't among them. In 4 cases VASP, on the same structures, differed by up to 0.02 eV in the barrier (at most 8%) and up to 0.13 eV in the binding energy (29% of that one)."], "members": [{"member": "Li", "r²SCAN+rVV10": 3.41, "HSE06+rVV10": 3.43, "rev-vdW-DF2": 3.43, "RPBE": 3.5}, {"member": "Na", "r²SCAN+rVV10": 9.93, "HSE06+rVV10": 10.46, "rev-vdW-DF2": 9.64, "RPBE": 9.46}, {"member": "Mg", "note": "In r²SCAN+rVV10 the cell's moment is 2 μB at the upper landing and 0 at the top, so the barrier assumes that the spin changes freely on the way.", "r²SCAN+rVV10": 6.26, "HSE06+rVV10": 6.59, "rev-vdW-DF2": 6.07, "RPBE": 5.85}, {"member": "Al", "r²SCAN+rVV10": 5.22, "HSE06+rVV10": 5.64, "rev-vdW-DF2": 5.38, "RPBE": 5.15}, {"member": "K", "r²SCAN+rVV10": 13.76, "HSE06+rVV10": 14.33, "rev-vdW-DF2": 13.15, "RPBE": 13.01}, {"member": "Ca", "r²SCAN+rVV10": 9.92, "HSE06+rVV10": 10.29, "rev-vdW-DF2": 9.31, "RPBE": 9.05}, {"member": "Sc", "r²SCAN+rVV10": 5.97, "HSE06+rVV10": 6.21, "rev-vdW-DF2": 5.67, "RPBE": 5.43}, {"member": "Ti", "note": "In r²SCAN+rVV10 the cell's moment is 2 μB at the upper landing and 0 at the top, so the barrier assumes that the spin changes freely on the way.", "r²SCAN+rVV10": 4.61, "HSE06+rVV10": 5.1, "rev-vdW-DF2": 4.12, "RPBE": 4.03}, {"member": "V", "note": "In r²SCAN+rVV10 the cell's moment is 3 μB at the upper landing and 1 at the top, so the barrier assumes that the spin changes freely on the way.", "r²SCAN+rVV10": 4.54, "HSE06+rVV10": 5.19, "rev-vdW-DF2": 3.95, "RPBE": 3.87}, {"member": "Cr", "r²SCAN+rVV10": 5.36, "HSE06+rVV10": 6.36, "rev-vdW-DF2": 4.41, "RPBE": 4.29}, {"member": "Mn", "note": "In r²SCAN+rVV10 the cell's moment is 5 μB at the upper landing and 3 at the top, so the barrier assumes that the spin changes freely on the way.", "r²SCAN+rVV10": 5.19, "HSE06+rVV10": 5.94, "rev-vdW-DF2": 4.38, "RPBE": 4.39}, {"member": "Fe", "r²SCAN+rVV10": 4.12, "HSE06+rVV10": 4.8, "rev-vdW-DF2": 3.77, "RPBE": 3.73}, {"member": "Co", "note": "In r²SCAN+rVV10 the cell's moment is 3 μB at the upper landing and 1 at the top, so the barrier assumes that the spin changes freely on the way.", "r²SCAN+rVV10": 3.93, "HSE06+rVV10": 4.82, "rev-vdW-DF2": 3.47, "RPBE": 3.48}, {"member": "Ni", "r²SCAN+rVV10": 3.79, "HSE06+rVV10": 4.24, "rev-vdW-DF2": 3.77, "RPBE": 3.64}, {"member": "Cu", "r²SCAN+rVV10": 5.04, "HSE06+rVV10": 5.72, "rev-vdW-DF2": 5.19, "RPBE": 5.16}, {"member": "Zn", "r²SCAN+rVV10": 6.96, "HSE06+rVV10": 7.8, "rev-vdW-DF2": 7.17, "RPBE": 7.16}, {"member": "Ga", "r²SCAN+rVV10": 7.21, "HSE06+rVV10": 7.58, "rev-vdW-DF2": 7.28, "RPBE": 7.06}, {"member": "Sr", "r²SCAN+rVV10": 11.81, "HSE06+rVV10": 12.4, "rev-vdW-DF2": 11.04, "RPBE": 10.75}, {"member": "Y", "r²SCAN+rVV10": 6.72, "HSE06+rVV10": 7.21, "rev-vdW-DF2": 6.53, "RPBE": 6.09}, {"member": "Zr", "r²SCAN+rVV10": 5.24, "HSE06+rVV10": 5.74, "rev-vdW-DF2": 4.98, "RPBE": 4.8}, {"member": "Nb", "r²SCAN+rVV10": 4.25, "HSE06+rVV10": 4.8, "rev-vdW-DF2": 3.92, "RPBE": 3.7}, {"member": "Mo", "note": "In r²SCAN+rVV10 the cell's moment is 5 μB at the upper landing and 1 at the top, so the barrier assumes that the spin changes freely on the way.", "r²SCAN+rVV10": 4.69, "HSE06+rVV10": 5.22, "rev-vdW-DF2": 3.73, "RPBE": 3.66}, {"member": "Ru", "r²SCAN+rVV10": 4.81, "HSE06+rVV10": 5.61, "rev-vdW-DF2": 4.12, "RPBE": 3.96}, {"member": "Rh", "r²SCAN+rVV10": 5.42, "HSE06+rVV10": 6.08, "rev-vdW-DF2": 5.01, "RPBE": 4.89}, {"member": "Pd", "note": "In r²SCAN+rVV10 the cell's moment is 0 μB at the upper landing and 2 at the top, so the barrier assumes that the spin changes freely on the way.", "r²SCAN+rVV10": 6.76, "HSE06+rVV10": 7.56, "rev-vdW-DF2": 6.39, "RPBE": 6.21}, {"member": "Ag", "r²SCAN+rVV10": 7.7, "HSE06+rVV10": 8.49, "rev-vdW-DF2": 7.43, "RPBE": 7.48}, {"member": "Cd", "r²SCAN+rVV10": 9.7, "HSE06+rVV10": 10.29, "rev-vdW-DF2": 9.6, "RPBE": 9.62}, {"member": "In", "r²SCAN+rVV10": 8.96, "HSE06+rVV10": 9.43, "rev-vdW-DF2": 8.93, "RPBE": 8.63}, {"member": "Sn", "r²SCAN+rVV10": 7.68, "HSE06+rVV10": 8.03, "rev-vdW-DF2": 7.61, "RPBE": 7.33}, {"member": "Sb", "note": "In r²SCAN+rVV10 the cell's moment is 3 μB at the upper landing and 1 at the top, so the barrier assumes that the spin changes freely on the way.", "r²SCAN+rVV10": 8.06, "HSE06+rVV10": 8.36, "rev-vdW-DF2": 7.52, "RPBE": 7.55}, {"member": "Cs", "note": "In r²SCAN+rVV10 the cell's moment is 1 μB at the upper landing and 2 at the top, so the barrier assumes that the spin changes freely on the way.", "r²SCAN+rVV10": 16.08, "HSE06+rVV10": 16.66, "rev-vdW-DF2": 15.44, "RPBE": 15.15}, {"member": "Hf", "note": "In r²SCAN+rVV10 the cell's moment is 2 μB at the upper landing and 0 at the top, so the barrier assumes that the spin changes freely on the way.", "r²SCAN+rVV10": 4.46, "HSE06+rVV10": 4.96, "rev-vdW-DF2": 4.24, "RPBE": 3.82}, {"member": "W", "note": "In r²SCAN+rVV10 the cell's moment is 4 μB at the upper landing and 1 at the top, so the barrier assumes that the spin changes freely on the way.", "r²SCAN+rVV10": 2.94, "HSE06+rVV10": 3.38, "rev-vdW-DF2": 2.43, "RPBE": 2.42}, {"member": "Re", "note": "In r²SCAN+rVV10 the cell's moment is 5 μB at the upper landing and 0 at the top, so the barrier assumes that the spin changes freely on the way.", "r²SCAN+rVV10": 2.99, "HSE06+rVV10": 3.51, "rev-vdW-DF2": 2.14, "RPBE": 2.45}, {"member": "Ir", "r²SCAN+rVV10": 3.82, "HSE06+rVV10": 4.46, "rev-vdW-DF2": 3.58, "RPBE": 3.37}, {"member": "Pt", "note": "In r²SCAN+rVV10 the cell's moment is 0 μB at the upper landing and 1 at the top, so the barrier assumes that the spin changes freely on the way.", "r²SCAN+rVV10": 4.98, "HSE06+rVV10": 5.63, "rev-vdW-DF2": 4.84, "RPBE": 4.67}, {"member": "Au", "r²SCAN+rVV10": 6.92, "HSE06+rVV10": 7.39, "rev-vdW-DF2": 6.78, "RPBE": 6.72}, {"member": "Pb", "note": "In r²SCAN+rVV10 the cell's moment is 2 μB at the upper landing and 0 at the top, so the barrier assumes that the spin changes freely on the way.", "r²SCAN+rVV10": 9.79, "HSE06+rVV10": 10.18, "rev-vdW-DF2": 9.37, "RPBE": 9.14}, {"member": "Bi", "note": "In r²SCAN+rVV10 the cell's moment is 3 μB at the upper landing and 1 at the top, so the barrier assumes that the spin changes freely on the way.", "r²SCAN+rVV10": 10.43, "HSE06+rVV10": 10.74, "rev-vdW-DF2": 9.6, "RPBE": 9.66}], "agreement": {"margin": 0.1, "all methods": {"on_each_member's_sign": {"agree": 39, "disagree": 0}, "on_each_pair's_order": {"agree": 678, "disagree": 32, "too_close_to_tell": 31}}, "HSE06+rVV10 against r²SCAN+rVV10": {"on_each_member's_sign": {"agree": 39, "disagree": 0}, "on_each_pair's_order": {"agree": 709, "disagree": 4, "too_close_to_tell": 28}, "mean_difference": 0.544, "mean_absolute_difference_as_percent_of_the_mean_size": 8.2, "mean_absolute_difference_in_changes_between_members_as_percent_of_their_mean_size": 6.8}, "rev-vdW-DF2 against r²SCAN+rVV10": {"on_each_member's_sign": {"agree": 39, "disagree": 0}, "on_each_pair's_order": {"agree": 695, "disagree": 17, "too_close_to_tell": 29}, "mean_difference": -0.36, "mean_absolute_difference_as_percent_of_the_mean_size": 5.9, "mean_absolute_difference_in_changes_between_members_as_percent_of_their_mean_size": 11.3}, "RPBE against r²SCAN+rVV10": {"on_each_member's_sign": {"agree": 39, "disagree": 0}, "on_each_pair's_order": {"agree": 694, "disagree": 15, "too_close_to_tell": 32}, "mean_difference": -0.49, "mean_absolute_difference_as_percent_of_the_mean_size": 7.7, "mean_absolute_difference_in_changes_between_members_as_percent_of_their_mean_size": 11.2}}}, {"quantity": "the atom's binding energy in the deepest minimum that was found at the opening with the sheet's atoms in their places, from the free atom (positive where it binds), in eV", "methods_and_checks": ["Plane-wave PAW DFT in our DFT code, on a neutral, free-standing sheet. r²SCAN+rVV10 (in TaS₂ and NbS₂, rev-vdW-DF2) relaxed the minima and paths, which the learned potential PET-MAD-S 1.6 proposed, and the other functionals are single points at its structures. The barriers are unchecked, as we found no measured one for a metal's passage through a known opening. Against related measurements, mostly on supported sheets or bulk crystals, r²SCAN+rVV10 missed two of our marks. Taking a top under the free atom's energy plus 0.3 eV as passable, it gave 4 of 5 reported outcomes (3 of them inferred with DFT's help), but not the only one that was blocked, Au at bilayer silica. For K on graphene it gave a binding 46% (0.46 eV) stronger, and a height just over 7% lower, than those on graphite, against marks of 25% and 7%. It met our marks on 6 bond lengths in graphene's holes (1.2% off on average; 4 are EXAFS fits of N-doped carbon powders) and on adatoms' sites and magnetism (5 of 6 right, but not Co's site). The search can miss a lower path or minimum. A second one, with other random starts and twice the effort, moved 5 of 58 random cases' barriers by over 0.1 eV: one down by 0.4 eV (53%), and four up by 8 to 14%. Another learned potential led DFT to a barrier over 0.1 eV lower in 2 of 27 (by 4 to 5%), and to such a deeper minimum in 1 of 28 (by 7% of its binding). Cells about twice as large moved 10 barriers by 0.05 eV on average (1.5% of their mean, but 45% of the smallest), and their binding energies by up to 7%, though the cases that depend most on the k-mesh weren't among them. In 4 cases VASP, on the same structures, differed by up to 0.02 eV in the barrier (at most 8%) and up to 0.13 eV in the binding energy (29% of that one)."], "members": [{"member": "Li", "r²SCAN+rVV10": 1.84, "HSE06+rVV10": 1.87, "rev-vdW-DF2": 1.74, "RPBE": 1.47}, {"member": "Na", "r²SCAN+rVV10": 1.42, "HSE06+rVV10": 1.34, "rev-vdW-DF2": 1.16, "RPBE": 0.9}, {"member": "Mg", "r²SCAN+rVV10": 0.16, "HSE06+rVV10": 0.02, "rev-vdW-DF2": -0.21, "RPBE": -0.57}, {"member": "Al", "r²SCAN+rVV10": 1.84, "HSE06+rVV10": 1.95, "rev-vdW-DF2": 1.84, "RPBE": 1.39}, {"member": "K", "r²SCAN+rVV10": 1.93, "HSE06+rVV10": 1.85, "rev-vdW-DF2": 1.68, "RPBE": 1.32}, {"member": "Ca", "r²SCAN+rVV10": 2.1, "HSE06+rVV10": 1.78, "rev-vdW-DF2": 1.69, "RPBE": 1.14}, {"member": "Sc", "r²SCAN+rVV10": 2.65, "HSE06+rVV10": 2.34, "rev-vdW-DF2": 2.59, "RPBE": 1.95}, {"member": "Ti", "r²SCAN+rVV10": 2.5, "HSE06+rVV10": 2.42, "rev-vdW-DF2": 2.75, "RPBE": 2.15}, {"member": "V", "r²SCAN+rVV10": 1.81, "HSE06+rVV10": 1.68, "rev-vdW-DF2": 1.97, "RPBE": 1.33}, {"member": "Cr", "r²SCAN+rVV10": 0.74, "HSE06+rVV10": 0.71, "rev-vdW-DF2": 0.78, "RPBE": 0.22}, {"member": "Mn", "r²SCAN+rVV10": 1.01, "HSE06+rVV10": 0.73, "rev-vdW-DF2": 0.69, "RPBE": 0.3}, {"member": "Fe", "r²SCAN+rVV10": 1.16, "HSE06+rVV10": 0.64, "rev-vdW-DF2": 1.25, "RPBE": 0.61}, {"member": "Co", "r²SCAN+rVV10": 1.15, "HSE06+rVV10": 0.74, "rev-vdW-DF2": 1.26, "RPBE": 0.58}, {"member": "Ni", "r²SCAN+rVV10": 1.48, "HSE06+rVV10": 0.82, "rev-vdW-DF2": 1.73, "RPBE": 0.99}, {"member": "Cu", "r²SCAN+rVV10": 0.84, "HSE06+rVV10": 0.54, "rev-vdW-DF2": 0.66, "RPBE": 0.22}, {"member": "Zn", "r²SCAN+rVV10": 0.15, "HSE06+rVV10": 0.15, "rev-vdW-DF2": 0.13, "RPBE": -0.09}, {"member": "Ga", "r²SCAN+rVV10": 1.67, "HSE06+rVV10": 1.74, "rev-vdW-DF2": 1.64, "RPBE": 1.13}, {"member": "Sr", "r²SCAN+rVV10": 2.1, "HSE06+rVV10": 1.91, "rev-vdW-DF2": 1.6, "RPBE": 1.04}, {"member": "Y", "r²SCAN+rVV10": 2.89, "HSE06+rVV10": 2.97, "rev-vdW-DF2": 2.79, "RPBE": 2.07}, {"member": "Zr", "r²SCAN+rVV10": 3.01, "HSE06+rVV10": 3.36, "rev-vdW-DF2": 3.24, "RPBE": 2.54}, {"member": "Nb", "r²SCAN+rVV10": 2.06, "HSE06+rVV10": 2.26, "rev-vdW-DF2": 2.55, "RPBE": 1.72}, {"member": "Mo", "r²SCAN+rVV10": 0.64, "HSE06+rVV10": 0.69, "rev-vdW-DF2": 0.82, "RPBE": 0.18}, {"member": "Ru", "r²SCAN+rVV10": 1.75, "HSE06+rVV10": 1.65, "rev-vdW-DF2": 2.12, "RPBE": 1.22}, {"member": "Rh", "r²SCAN+rVV10": 1.88, "HSE06+rVV10": 1.65, "rev-vdW-DF2": 2.33, "RPBE": 1.54}, {"member": "Pd", "r²SCAN+rVV10": 1.8, "HSE06+rVV10": 1.44, "rev-vdW-DF2": 1.55, "RPBE": 0.9}, {"member": "Ag", "r²SCAN+rVV10": 0.36, "HSE06+rVV10": 0.23, "rev-vdW-DF2": 0.28, "RPBE": -0.15}, {"member": "Cd", "r²SCAN+rVV10": 0.18, "HSE06+rVV10": 0.18, "rev-vdW-DF2": 0.14, "RPBE": -0.11}, {"member": "In", "r²SCAN+rVV10": 1.52, "HSE06+rVV10": 1.59, "rev-vdW-DF2": 1.49, "RPBE": 0.94}, {"member": "Sn", "r²SCAN+rVV10": 0.88, "HSE06+rVV10": 0.91, "rev-vdW-DF2": 0.97, "RPBE": 0.42}, {"member": "Sb", "r²SCAN+rVV10": 0.18, "HSE06+rVV10": 0.2, "rev-vdW-DF2": 0.19, "RPBE": -0.09}, {"member": "Cs", "r²SCAN+rVV10": 2.22, "HSE06+rVV10": 2.17, "rev-vdW-DF2": 2.01, "RPBE": 1.59}, {"member": "Hf", "r²SCAN+rVV10": 2.77, "HSE06+rVV10": 2.82, "rev-vdW-DF2": 2.59, "RPBE": 1.89}, {"member": "W", "r²SCAN+rVV10": 1.17, "HSE06+rVV10": 1.19, "rev-vdW-DF2": 1.4, "RPBE": 0.62}, {"member": "Re", "r²SCAN+rVV10": 0.7, "HSE06+rVV10": 0.53, "rev-vdW-DF2": 0.38, "RPBE": -0.11}, {"member": "Ir", "r²SCAN+rVV10": 1.74, "HSE06+rVV10": 1.65, "rev-vdW-DF2": 2.22, "RPBE": 1.38}, {"member": "Pt", "r²SCAN+rVV10": 2.22, "HSE06+rVV10": 2.01, "rev-vdW-DF2": 2.36, "RPBE": 1.68}, {"member": "Au", "r²SCAN+rVV10": 0.74, "HSE06+rVV10": 0.46, "rev-vdW-DF2": 0.72, "RPBE": 0.14}, {"member": "Pb", "r²SCAN+rVV10": 0.81, "HSE06+rVV10": 0.87, "rev-vdW-DF2": 0.89, "RPBE": 0.32}, {"member": "Bi", "r²SCAN+rVV10": 0.19, "HSE06+rVV10": 0.21, "rev-vdW-DF2": 0.2, "RPBE": -0.09}], "agreement": {"margin": 0.1, "all methods": {"on_each_member's_sign": {"agree": 32, "disagree": 4, "too_close_to_tell": 3}, "on_each_pair's_order": {"agree": 591, "disagree": 51, "too_close_to_tell": 99}}, "HSE06+rVV10 against r²SCAN+rVV10": {"on_each_member's_sign": {"agree": 38, "disagree": 0, "too_close_to_tell": 1}, "on_each_pair's_order": {"agree": 633, "disagree": 12, "too_close_to_tell": 96}, "mean_difference": -0.102, "mean_absolute_difference_as_percent_of_the_mean_size": 11.2, "mean_absolute_difference_in_changes_between_members_as_percent_of_their_mean_size": 23.2}, "rev-vdW-DF2 against r²SCAN+rVV10": {"on_each_member's_sign": {"agree": 38, "disagree": 1}, "on_each_pair's_order": {"agree": 626, "disagree": 28, "too_close_to_tell": 87}, "mean_difference": -0.00179, "mean_absolute_difference_as_percent_of_the_mean_size": 13.1, "mean_absolute_difference_in_changes_between_members_as_percent_of_their_mean_size": 29.4}, "RPBE against r²SCAN+rVV10": {"on_each_member's_sign": {"agree": 32, "disagree": 4, "too_close_to_tell": 3}, "on_each_pair's_order": {"agree": 638, "disagree": 18, "too_close_to_tell": 85}, "mean_difference": -0.553, "mean_absolute_difference_as_percent_of_the_mean_size": 38.4, "mean_absolute_difference_in_changes_between_members_as_percent_of_their_mean_size": 23.1}}}]}